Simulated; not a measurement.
{"reaction": "InMe2Cl → InMe2 + Cl", "what": "Loss of Cl from chlorodimethylindium as a radical, in the gas", "ligands": {"Me": "methyl"}, "about": "Each species is calculated as one uncharged molecule in vacuum, in its lowest form found, whatever its form in a real solid, liquid or vapour. Molecules are chosen to fill series, and some have never been made.", "series": ["Loss of Cl from MMe2Cl as a radical, in the gas", "Loss of X from InMe2X as a radical, in the gas", "Loss of Cl from InClZ2 as a radical, in the gas", "Loss of Cl from InClₙMe₃₋ₙ as a radical, in the gas"], "method": {"program": "The DFT code, in Gaussian basis sets, with all electrons and scalar relativity (X2C).", "structures": "Shapes, conformers and spins were searched with the learned potential OrbMol-v2. The lowest few of each spin were then relaxed in PBE0-D3(BJ), which also gave the harmonic vibrations. That used x2c-TZVPPall on C and H, and the energies' basis on other atoms.", "energies": "Single points on those structures, each with a search for lower electronic states, in x2c-TZVPPall (quadruple zeta from K on) with added diffuse functions, and with no counterpoise correction. Open shells are unrestricted, and so is a singlet where that lowers it. Each species has the spin that is lowest in ωB97M-V, which is the main method. ωB97M(2) is a double hybrid.", "CCSD(T)": "On restricted Hartree–Fock orbitals, in x2c-TZVPPall, plus MP2's change on going to x2c-QZVPPall with added diffuse functions. Hf to Hg instead have cc-pwCVTZ-PP and cc-pwCVQZ-PP, with core potentials. The valence is correlated, with any shells just under it, and the rest is frozen. It isn't extrapolated to a complete basis.", "thermal_terms": "An ideal gas at 1 bar, of rigid rotors with PBE0-D3(BJ)'s unscaled harmonic vibrations. The entropy of modes under about 100 cm⁻¹ is damped by Grimme's formula. Only one conformer counts, so entropies and free energies of floppy molecules are rough. All the methods share these terms, and the spin–orbit shift.", "charges_and_bond_orders": "Intrinsic charges and spin populations come from the DFT code's own form of intrinsic atomic orbitals, and bond orders are Wiberg–Mayer indices in similar orbitals.", "spin_orbit_coupling": "Its shift is that of self-consistent two-component PBE0, in a triple-zeta basis with spin–orbit core potentials on heavy atoms. A light degenerate radical has its first-order lowering instead, and a free F, Cl or Br atom has its hydride's shift plus that lowering (an atom's from the DFT code's built-in PBE atom)."}, "check_against_measurements": "This reaction counts as unchecked, as the check had too few cases like it. On 36 measured main-group bond enthalpies (nearly all to H, halogens or alkyls, and none of them to Ga or In), ωB97M-V is off by a mean of 10 kJ/mol (3.1%), and passes the marks that were set beforehand.", "check_of_the_search": "Of 139 random reactions that were searched again, with 2.5 times the effort and other random starts, 0 of 263 species and 2 of 32 saddles came out over 4 kJ/mol lower. The largest fall in a barrier was 41 kJ/mol (13%). The reaction enthalpies moved by a mean of 0.1 kJ/mol (0.04%). That leaves out 1 whose repeat hadn't ended.", "products_less_reactants": {"enthalpy_at_298_K_kJ_per_mol": {"ωB97M-V": 425.4, "PBE0-D3(BJ)": 417.7, "r²SCAN-D4": 418.9, "ωB97M(2)": 422.6, "CCSD(T)": 417.0}, "agreement": "The 5 values agree on its sign. They span 8 kJ/mol, or 2% of ωB97M-V's.", "its_parts_kJ_per_mol": {"ωB97M-V electronic energy": 434.7, "spin–orbit shift": -3.9, "PBE0-D3(BJ) zero-point energy": -7.7, "heating to 298 K": 2.3}, "PBE0-D3(BJ)_entropy_at_298_K_J_per_mol_K": 134, "ωB97M-V_Gibbs_energy_at_1_bar_kJ_per_mol": {"298 K": 385, "500 K": 357, "700 K": 329}, "D3(BJ)_dispersion's_part_of_PBE0's_value_kJ_per_mol": 4.1}, "the_broken_bond_in_PBE0-D3(BJ)": {"ligand": "Cl", "distances_Å": {"In–Cl": 2.374}, "bond_order": 0.84, "relaxed_force_constant_N_per_m": 171, "ligand's_intrinsic_charge_e": -0.45, "ligand's_Bader_charge_e": -0.66, "electronic_energy_to_part_the_unrelaxed_fragments_kJ_per_mol": 440, "their_relaxation_afterwards_kJ_per_mol": {"the rest": -14, "the ligand": 0}}, "ceilings_on_the_rate": {"method": "A rough ceiling, as no path was searched: the equilibrium constant, times the rate at which the two products would rejoin if every collision of hard spheres 5 Å across did so, and at most kT/h. A barrier to rejoining, a change of spin or the need to line up makes the real rate lower, perhaps by powers of ten. It's the forward rate alone, in the high-pressure limit, so a small molecule at a reactor's pressure can be far slower, and a surface far faster. The rates aren't checked against measurements, and an error of 10 kJ/mol changes one 8-fold at 300 °C. The methods share their entropies, whose error can be tenfold too, and isn't in the spread.", "200 °C": {"log10_of_the_rate_per_s": {"ωB97M-V": -30.0, "PBE0-D3(BJ)": -29.2, "r²SCAN-D4": -29.3, "ωB97M(2)": -29.7, "CCSD(T)": -29.1}, "spread_across_methods_in_powers_of_ten": 0.9, "in_ωB97M-V": {"set_by": "the products' parting", "ΔH_kJ_per_mol": 426, "log10_of_the_prefactor_of_exp(−ΔH/RT)_per_s": 17.0}}, "300 °C": {"log10_of_the_rate_per_s": {"ωB97M-V": -21.8, "PBE0-D3(BJ)": -21.1, "r²SCAN-D4": -21.2, "ωB97M(2)": -21.5, "CCSD(T)": -21.0}, "spread_across_methods_in_powers_of_ten": 0.8, "in_ωB97M-V": {"set_by": "the products' parting", "ΔH_kJ_per_mol": 426, "log10_of_the_prefactor_of_exp(−ΔH/RT)_per_s": 17.0}}, "400 °C": {"log10_of_the_rate_per_s": {"ωB97M-V": -16.0, "PBE0-D3(BJ)": -15.4, "r²SCAN-D4": -15.5, "ωB97M(2)": -15.8, "CCSD(T)": -15.4}, "spread_across_methods_in_powers_of_ten": 0.7, "in_ωB97M-V": {"set_by": "the products' parting", "ΔH_kJ_per_mol": 426, "log10_of_the_prefactor_of_exp(−ΔH/RT)_per_s": 17.0}}}, "species": [{"species": "InMe2Cl", "name": "chlorodimethylindium", "formula": "C2H6ClIn", "spin": "singlet", "starts_relaxed": {"by the learned potential": 16, "by DFT, until clearly higher": 1}, "in_PBE0-D3(BJ)": {"bonds_to_the_centre": [{"ligand": "Me", "count": 2, "distances_Å": {"In–C": 2.135}, "bond_order": 0.86, "relaxed_force_constant_N_per_m": 200, "ligand's_intrinsic_charge_e": -0.28}, {"ligand": "Cl", "count": 1, "distances_Å": {"In–Cl": 2.374}, "bond_order": 0.84, "relaxed_force_constant_N_per_m": 171, "ligand's_intrinsic_charge_e": -0.45}], "angles_degrees": {"C–In–C": [140], "C–In–Cl": [110]}, "centre's_charge_e": {"intrinsic": 1.01, "Bader": 1.32}, "dipole_moment_D": 3.81, "highest_filled_level_eV": -7.59, "orbital_gap_eV": 6.36, "zero_point_energy_kJ_per_mol": 189.0, "entropy_at_298_K_J_per_mol_K": 370, "strongest_harmonic_infrared_bands_[cm⁻¹,km/mol]": [[331, 58], [542, 35], [733, 39], [755, 73], [3064, 14]], "atoms_Å": "In 0.000 0.000 0.000; C -0.372 -1.529 1.442; H -1.445 -1.584 1.624; H 0.118 -1.252 2.375; H -0.007 -2.501 1.113; C 0.916 0.268 -1.910; H 0.179 0.696 -2.589; H 1.737 0.978 -1.806; H 1.292 -0.667 -2.320; Cl -0.890 2.062 0.768"}}, {"species": "InMe2", "name": "dimethylindium", "formula": "C2H6In", "spin": "doublet", "⟨S²⟩_in_ωB97M-V": 0.754, "starts_relaxed": {"by the learned potential": 16, "by DFT, until clearly higher": 1}, "in_PBE0-D3(BJ)": {"bonds_to_the_centre": [{"ligand": "Me", "count": 2, "distances_Å": {"In–C": 2.196}, "bond_order": 0.87, "relaxed_force_constant_N_per_m": 154, "ligand's_intrinsic_charge_e": -0.31}], "angles_degrees": {"C–In–C": [118]}, "centre's_charge_e": {"intrinsic": 0.63, "Bader": 0.77}, "centre's_intrinsic_spin_population": 0.71, "dipole_moment_D": 0.25, "highest_filled_level_eV": -4.88, "orbital_gap_eV": 2.68, "zero_point_energy_kJ_per_mol": 181.3, "entropy_at_298_K_J_per_mol_K": 340, "strongest_harmonic_infrared_bands_[cm⁻¹,km/mol]": [[467, 48], [718, 47], [3043, 39], [3134, 24], [3164, 14]], "atoms_Å": "In 0.000 0.000 0.000; C 1.225 0.946 -1.559; H 1.843 1.720 -1.097; H 1.878 0.186 -1.992; H 0.613 1.384 -2.345; C 0.968 -0.555 1.892; H 0.259 -0.539 2.718; H 1.372 -1.564 1.794; H 1.788 0.138 2.093"}}, {"species": "Cl", "name": "chlorine atom", "formula": "Cl", "smiles": "[Cl]", "spin": "doublet", "⟨S²⟩_in_ωB97M-V": 0.752}], "run_times": ["search over shapes, conformers and spins, with the learned potential OrbMol-v2, 2 runs (9 to 10 atoms): 23 to 31 s each on 4 vCPUs (AMD EPYC).", "PBE0-D3(BJ) relaxations and vibrations, in the DFT code, 3 runs (1 to 10 atoms): 5 to 98 s each on 4 vCPUs (AMD EPYC, Intel Xeon).", "single points in four functionals, with PBE0's charges and bond orders, in the DFT code, 3 runs (1 to 10 atoms): 7 to 98 s each on 4 vCPUs (AMD EPYC, Intel Xeon).", "PBE0 single points without and with spin–orbit coupling, in the DFT code, 3 runs (2 to 10 atoms): 3 to 22 s each on 4 vCPUs (AMD EPYC).", "CCSD(T) in a triple-zeta basis, and MP2 in a quadruple-zeta one, in the DFT code (10 atoms): 30 s on 16 vCPUs (AMD EPYC).", "CCSD(T) in a triple-zeta basis, and MP2 in a quadruple-zeta one, in the DFT code (9 atoms): 49 s on 8 vCPUs (AMD EPYC).", "CCSD(T) in a triple-zeta basis, and MP2 in a quadruple-zeta one, in the DFT code (1 atoms): 4 s on 4 vCPUs (AMD EPYC).", "PBE0-D3(BJ) single points of the two unrelaxed fragments, in the DFT code (9 atoms): 11 s on 4 vCPUs (AMD EPYC)."]}